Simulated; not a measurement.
{"formula": "C13H16N2O6S", "space_group": "P1", "property": "refractive index and optical absorption", "method": {"name": "r²SCAN+rVV10 by independent particles, moved to HSE06's gap, without excitons, local fields, phonons or spin–orbit coupling", "program": "dft", "known_error": "In our tests on three crystals of molecules or rare-gas atoms the refractive index was 6 to 9% too high, partly because their relaxed cells are denser than the measured ones."}, "notes": ["Local fields, which are strong in a molecule or a molecular ion, would lower the index most along its bonds, and can halve the birefringence, though they hardly changed a carbonate's.", "The onsets rest on HSE06's gap, which is too narrow in such crystals, and leave out excitons, which lower a real edge and so take back much of that error, or reverse it. In our two tests, that gap lay 0.3 and 0.4 eV above the measured edge of absorption.", "Coordinates of k are in the reciprocal axes of the conventional cell.", "The remaining notes are on the crystal's structure and ground state.", "In a crystal of molecules, the gap in r²SCAN+rVV10 was typically 35 to 45% narrower than by G₀W₀ in our tests."], "caution": "Some of these results are doubtful; see the notes after them.", "structure": {"cell": {"a": 7.259, "b": 10, "c": 10.28, "alpha": 74.97, "beta": 73.2, "gamma": 79.38}, "sites": [["C", "1a", 0, 0, 0], ["C", "1a", 0.0041, 0.1153, 0.0525], ["C", "1a", 0.0048, 0.4269, 0.3136], ["C", "1a", 0.0939, 0.2635, 0.701], ["C", "1a", 0.1154, 0.4999, 0.7889], ["C", "1a", 0.0469, 0.6509, 0.1366], ["C", "1a", 0.0799, 0.5657, 0.2769], ["C", "1a", 0.2591, 0.276, 0.7365], ["C", "1a", 0.2705, 0.3947, 0.7785], ["C", "1a", 0.2965, 0.5702, 0.2662], ["C", "1a", 0.3439, 0.543, 0.4062], ["C", "1a", 0.3165, 0.7225, 0.1897], ["C", "1a", 0.3755, 0.9736, 0.486], ["C", "1a", 0.4292, 0.4723, 0.1775], ["C", "1a", 0.5572, 0.7578, 0.5989], ["C", "1a", 0.5758, 0.8989, 0.4945], ["C", "1a", 0.6739, 0.0927, -0.0179], ["C", "1a", 0.6857, 0.9718, 0.561], ["C", "1a", 0.6849, 0.2093, 0.0273], ["C", "1a", 0.6969, 0.8812, 0.3499], ["C", "1a", 0.7789, 0.0957, 0.4664], ["C", "1a", 0.8335, 0.8561, 0.6134], ["C", "1a", 0.8313, 0.9902, 0.966], ["C", "1a", 0.8509, 0.2211, 0.0627], ["C", "1a", 0.9432, 0.3712, 0.7061], ["C", "1a", 0.9488, 0.4899, 0.7526], ["H", "1a", -0.0079, 0.6184, 0.3602], ["H", "1a", 0.0809, 0.1735, 0.6658], ["H", "1a", 0.0415, 0.2353, 0.4023], ["H", "1a", 0.1214, 0.5895, 0.8277], ["H", "1a", 0.0691, 0.5849, 0.0626], ["H", "1a", 0.2495, 0.6121, 0.4715], ["H", "1a", 0.2597, 0.7913, 0.2629], ["H", "1a", 0.329, 0.4354, 0.4624], ["H", "1a", 0.286, 0.9848, 0.5891], ["H", "1a", 0.3792, 0.1938, 0.7306], ["H", "1a", 0.3018, 0.914, 0.4453], ["H", "1a", 0.3985, 0.4061, 0.8063], ["H", "1a", 0.3942, 0.4883, 0.0778], ["H", "1a", 0.3847, 0.0763, 0.4161], ["H", "1a", 0.4174, 0.364, 0.2322], ["H", "1a", 0.427, 0.7644, 0.6839], ["H", "1a", 0.4942, 0.5594, 0.3907], ["H", "1a", 0.4655, 0.7402, 0.1339], ["H", "1a", 0.545, 0.081, 0.9555], ["H", "1a", 0.5525, 0.6748, 0.5497], ["H", "1a", 0.5792, 0.4924, 0.1556], ["H", "1a", 0.5643, 0.2907, 0.0355], ["H", "1a", 0.581, 0.0071, 0.6498], ["H", "1a", 0.6309, 0.8145, 0.3115], ["H", "1a", 0.7028, 0.9818, 0.2759], ["H", "1a", 0.734, 0.2803, 0.3632], ["H", "1a", 0.8734, 0.873, 0.7017], ["H", "1a", 0.8253, 0.9027, 0.9242], ["H", "1a", 0.8456, 0.8347, 0.35], ["H", "1a", 0.8631, 0.3097, 0.1006], ["H", "1a", 0.9659, 0.8458, 0.5305], ["H", "1a", 0.9013, 0.7072, 0.1462], ["O", "1a", 0.0971, 0.3256, 0.3886], ["O", "1a", 0.1497, 0.817, 0.8547], ["O", "1a", 0.2057, 0.2463, 0.0911], ["O", "1a", 0.2441, 0.0222, 0.1662], ["O", "1a", 0.3777, 0.9315, 0.9169], ["O", "1a", 0.5739, 0.5435, 0.8344], ["O", "1a", 0.6592, 0.2002, 0.4199], ["O", "1a", 0.7316, 0.2395, 0.6824], ["O", "1a", 0.7195, 0.4575, 0.5768], ["O", "1a", 0.7851, 0.6771, 0.8925], ["O", "1a", 0.8623, 0.413, 0.2785], ["O", "1a", 0.9557, 0.0972, 0.4356], ["N", "1a", 0.1646, 0.1288, 0.1057], ["N", "1a", 0.1968, 0.7462, 0.0907], ["N", "1a", 0.7324, 0.7313, 0.6527], ["N", "1a", 0.7845, 0.3556, 0.653], ["S", "1a", 0.1996, 0.8706, 0.9556], ["S", "1a", 0.7428, 0.6154, 0.7942]], "relaxed_in": "r²SCAN+rVV10", "starting_structure": "a measured one from the Crystallography Open Database"}, "values": {"refractive_index_at_long_wavelengths": 1.71, "electronic_permittivity": 2.91, "refractive_index_at_589_nm": 1.74, "refractive_index_at_589_nm_by_polarisation": {"at 34° from c": 1.58, "at 6° from b": 1.8, "at 23° from a": 1.83}, "birefringence_at_long_wavelengths": 0.213, "birefringence_at_589_nm": 0.244, "abbe_number": 26, "onset_of_direct_absorption_at_1_per_μm_eV": 3.54, "onset_above_band_gap_eV": 0.02, "onset_of_direct_absorption_at_10_per_μm_eV": 4.32, "direct_absorption_at_589_nm_per_μm": 0, "efficiency_of_an_ideal_solar_cell_0.5_μm_thick_by_direct_absorption_percent": 1.0}, "ground_state": {"method": "r²SCAN+rVV10", "program": "dft", "energy_above_hull_meV_per_atom": 300, "magnetic_order": "none"}, "notes_on_the_results": {"notes": ["Every transition is moved up by 1.08 eV, which makes the least direct gap 3.54 eV, as in HSE06. That is also its band gap, to within 0.02 eV.", "The transition across r²SCAN+rVV10's least direct gap, at a point near k = (0.02, 0.35, −0.32), is weak: its Kane energy 2|p|²/m is 0.06 eV, as a mean over polarisations. The first transition at that point whose mean Kane energy is 1 eV or more lies 2.59 eV higher.", "Some polarisation reaches 1 per μm at 3.54 eV, but from 3.96 to 4.16 eV none does, and only at 4.84 eV do they all. The first polarisation lies at 9° from b and the last at 59° from c, 66° apart. In between, the strongest absorption falls back to 0.00 per μm, at 4.06 eV.", "Up to 11 eV, the mean ε₂, smoothed by 0.1 eV, has 6 peaks, of which the lowest in energy and the most prominent are 1.5 at 4.5 eV, 1.6 at 5.3 eV, 2.2 at 6.4 eV and 2.0 at 7.0 eV.", "A weaker band lies below the main absorption, and the onset at 1 per μm may be either's.", "The remaining notes are on the crystal's structure and ground state.", "The crystal's relaxation moved far from the starting structure.", "Its volume ends 6% smaller than in the measured structure from which it began. The calculation leaves out thermal and zero-point expansion."]}, "run_times": {"this_property": ["HSE06 single point with band energies (76 atoms, 18 k-points, bands at 7 k-points): 2.0 min on 32 vCPUs (Intel Xeon).", "r²SCAN+rVV10 single point with independent-particle optics (76 atoms, 24 k-points, 293 bands, k·p interpolation between the k-points): 82 s on 16 vCPUs (Intel Xeon).", "r²SCAN+rVV10 single point with independent-particle optics (76 atoms, 24 k-points, 1 k-point for the optics, 96 empty bands): 1.7 min on 16 vCPUs (Intel Xeon).", "Together these used 1.9 vCPU-hours."]}}